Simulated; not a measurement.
{"formula": "Tl2ZrS3", "space_group": "P2_1/m", "property": "relaxed structure and formation energy", "method": {"name": "r²SCAN+rVV10", "program": "our DFT code", "known_error": "On compounds with a large volume per atom in our tests, it missed measured formation enthalpies by 0.06 eV per atom and volumes by 1.7% on average. Its competing phases and elements may have used one too. Put on one zero, their energies agreed within 0.13 meV per atom in nine of ten, but about one magnetic run in fifty ended in another state."}, "notes": ["A learned potential took the relaxation's first steps, and DFT finished it. No distortion of lower symmetry was looked for, except any that an order of spins or orbitals brings, so the crystal may be unstable against one.", "The values with spin–orbit coupling rest on a further run, with no atom moved. All the others leave it out. In our tests on six compounds, our DFT code and VASP differed by 0.01 eV per atom on average in the coupling's effect on the formation energy.", "The hull is built from a list of measured and predicted phases of these elements, in the same method. Most of those were relaxed by a learned potential and then loosely by DFT, which in a few left the potential's cell as it was.", "In our tests the cohesive energies of 22 transition metals missed by 0.4 eV per atom on average, and a compound carries its elements' errors in proportion.", "Without spin–orbit coupling, which lowers free atoms of Tl, Pb, Bi and Po, the cohesive energy is too high.", "A label such as Tl1 counts that element's sites, in the structure's order.", "The formation energy is relative to hcp Tl, ω-Zr (lower in r²SCAN+rVV10 than its usual form) and orthorhombic S₈.", "Our list of phases has no other structure of this formula, so none was compared.", "Without spin–orbit coupling, a narrow gap in r²SCAN+rVV10 of a compound of Sb, Te, Hg or Tl can be too wide as well as too narrow."], "values": {"formation_energy_eV_per_atom": -1.178, "energy_above_hull_meV_per_atom": 0, "cohesive_energy_eV_per_atom": 4.5, "band_gap_eV": 1.02, "gap_is_direct": true, "least_direct_gap_eV": 1.02, "density_g_per_cm3": 6.53, "volume_Å3_per_atom": 25.28, "magnetic_order": "none", "formation_energy_with_spin_orbit_eV_per_atom": -1.131, "band_gap_with_spin_orbit_eV": 1.01, "least_direct_gap_with_spin_orbit_eV": 1.01, "dimensions_of_bonding": 3, "is_polar": false, "nearest_neighbours_Å": {"Zr–S": 2.47, "Tl–S": 2.97}, "neighbours": {"Tl1": "6 S at 2.99 to 3.40 Å and 4 Tl (2 at 3.77 and 2 at 3.82 Å)", "Tl2": "6 S (3 at 2.97 to 3.00 and 3 at 3.39 to 3.43 Å) and 2 Tl at 3.77 Å", "Zr": "6 S at 2.47 to 2.68 Å and 2 Zr at 3.77 Å [ZrS₆ octahedron, angles 83 to 95°]", "S1": "1 Zr at 2.47 Å and 5 Tl (2 at 2.97, 2 at 2.99 and 1 at 3.39 Å)", "S2": "2 Zr at 2.56 Å (95° apart) and 4 Tl (1 at 3.00, 1 at 3.21 and 2 at 3.43 Å)", "S3": "3 Zr (2 at 2.62 and 1 at 2.68 Å) and 3 Tl (1 at 3.13 and 2 at 3.40 Å)"}, "lowest_mixture_of_other_formulas": [{"formula": "Tl4ZrS4", "space_group": "P-1", "share_of_atoms": 0.75, "formation_energy_eV_per_atom": -0.948, "structure_is_from": "the Materials Project"}, {"formula": "ZrS2", "space_group": "P-3m1", "share_of_atoms": 0.25, "formation_energy_eV_per_atom": -1.796, "structure_is_from": "the Materials Project"}], "energy_above_that_mixture_meV_per_atom": -19}, "measured": ["Measured at an unlisted temperature: a = 7.916 Å, b = 3.765 Å, c = 10.276 Å and β = 97.48° (Sankar et al., Dalton Transactions, 2012; COD 7019865). The relaxed volume is 0.1% smaller. In the measured cell, the relaxed fractional coordinates put every atom within 0.02 Å of its measured place.", "Measured: volume 25.30 Å³/atom (293 K, diffraction)."], "structure": {"cell": {"a": 7.897, "b": 3.77, "c": 10.273, "beta": 97.35}, "sites": [["Tl", "2e", 0.0628, 0.25, 0.1609], ["Tl", "2e", 0.7508, 0.25, 0.5032], ["Zr", "2e", 0.4118, 0.25, 0.8353], ["S", "2e", 0.1358, 0.25, 0.6916], ["S", "2e", 0.456, 0.25, 0.2873], ["S", "2e", 0.6896, 0.25, 0.0154]], "relaxed_in": "r²SCAN+rVV10", "before_relaxation": {"source": "a measured one from the Crystallography Open Database", "space_group": "P2_1/m", "cell": {"a": 7.916, "b": 3.765, "c": 10.276, "beta": 97.48}, "sites": [["Tl", "2e", 0.0637, 0.25, 0.1603], ["Tl", "2e", 0.7501, 0.25, 0.5023], ["Zr", "2e", 0.4111, 0.25, 0.8355], ["S", "2e", 0.1362, 0.25, 0.6927], ["S", "2e", 0.4565, 0.25, 0.2868], ["S", "2e", 0.6888, 0.25, 0.0151]]}}, "notes_on_the_results": {"notes": ["Through its 6 S, Tl1 shares edges with 7 Tl and 5 Zr, and corners with 3 Tl (Tl–S–Tl 157 to 165°) and 3 Zr. Through its 6 S, Tl2 shares edges with 9 Tl and 3 Zr, and corners with 3 Tl (Tl–S–Tl 157 to 165°) and 3 Zr. Through its 6 S, Zr shares edges with 8 Tl and 4 Zr, and corners with 6 Tl.", "The strongest bonds, judged by their lengths, form a three-dimensional network, which would be layers without the Tl–S bonds of 3.39 Å or more.", "The relaxed crystal is itself among the listed phases, one from the Materials Project, and the Materials Project or the COD lists a sample in its space group.", "No moments survive from a start with parallel spins.", "The band gap is direct, at the zone-boundary point k = (0.5, 0, −0.5). The conduction bands are as low at a point near k = (0.25, 0, 0.33), to within 0.01 eV. Here k is in the reciprocal axes of the conventional cell."]}, "run_times": {"relaxation_and_ground_state": ["Our DFT code, r²SCAN+rVV10 single point, 2 runs (12 atoms): 9 s (24 k-points) and 14 s (30 k-points, spin-polarised) on 4 vCPUs (AMD EPYC).", "Our DFT code, r²SCAN+rVV10 relaxation, 2 runs (12 atoms): 8 s (120 k-points, 2 steps) and 12 s (30 k-points, 9 steps) on 16 vCPUs (AMD EPYC).", "Our DFT code, r²SCAN+rVV10 single point with band energies, 2 runs (12 atoms, 30 k-points): 8 s (bands at 87 k-points) and 8 s (bands at 33 k-points) on 16 vCPUs (AMD EPYC).", "Our DFT code, r²SCAN+rVV10+SOC single point with band energies (12 atoms, 24 k-points, bands at 13 k-points): 10 s on 16 vCPUs (AMD EPYC).", "Together these used 14 vCPU-minutes."]}}